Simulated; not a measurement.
{"formula": "Rb3Tl2PuO6", "space_group": "C2/m", "property": "magnetic ground state among collinear orders", "method": {"name": "r²SCAN", "program": "dft", "known_error": "On compounds of Ce, Yb and the actinides in our tests, it told rightly whether a magnet has a net moment or is an antiferromagnet in 29 of 41, and gave moments to 30 of 43 that have no magnetic order."}, "notes": ["The moments are spins alone, and a site's is that within a sphere whose radius is about 0.4 of its atom's shortest bond.", "A label such as O1 counts that element's sites, in the structure's order.", "The values with spin–orbit coupling rest on a further run, with no atom moved and the spins started along c. All the others leave it out. A small change in an actinide's spin doesn't show that the coupling matters little.", "A partly filled 5f shell has several states in r²SCAN, and a calculation can end in one that is up to 0.1 eV per atom above the lowest, with another gap and another ranking of the magnetic orders.", "The moments on plutonium are the spins alone, without the orbital moment, which opposes the spin and is usually as large or larger. The real moments on plutonium, and their order, may be quite different, or they may vanish.", "r²SCAN puts the filled 5f levels of plutonium too high and the empty ones too low, so the real gap may be much wider than r²SCAN's, as it was by 1.5 to 2 eV in our tests of three dioxides.", "With spin–orbit coupling a gap in r²SCAN is usually too narrow, so it needn't be nearer the real one than the gap without."], "caution": "Some of these results are doubtful; see the notes after them.", "values": {"magnetic_order": "ferromagnetic", "kind_of_order_is_decided_in_this_method": false, "net_moment_μB_per_formula_unit": 1.0, "magnetisation_T": 0.048, "site_moments_μB": {"Pu": 1.15, "O1": -0.06, "O2": -0.07}, "with_spin_orbit": {"sizes_of_spin_moments_μB": {"Pu": 1.06}, "net_spin_moment_μB_per_formula_unit": 0.96}, "without_it_on_the_same_k_points": {"sizes_of_spin_moments_μB": {"Pu": 1.15}, "net_spin_moment_μB_per_formula_unit": 1.0}, "list_of_orders": [{"order": "spins opposed in all of the Pu–Pu pairs at 6.58 Å and none at 6.63 Å", "energy_meV_per_magnetic_atom": -0.2}, {"order": "spins opposed in half of the Pu–Pu pairs at 6.58 Å and none at 6.63 Å", "energy_meV_per_magnetic_atom": -0.2}, {"order": "spins opposed in all of the Pu–Pu pairs at 6.58 Å and all at 6.63 Å", "energy_meV_per_magnetic_atom": -0.1}, {"order": "spins opposed in half of the Pu–Pu pairs at 6.58 Å and all at 6.63 Å", "energy_meV_per_magnetic_atom": -0.1}, {"order": "parallel spins", "energy_meV_per_magnetic_atom": 0}]}, "structure": {"cell": {"a": 7.029, "b": 11.127, "c": 6.634, "beta": 112.02}, "sites": [["Rb", "2a", 0, 0, 0], ["Rb", "4g", 0, 0.3214, 0], ["Tl", "4h", 0, 0.1773, 0.5], ["Pu", "2d", 0, 0.5, 0.5], ["O", "4i", 0.3483, 0, 0.6885], ["O", "8j", 0.1879, 0.3666, 0.6925]], "relaxed_in": "r²SCAN", "starting_structure": "a calculated one from the Alexandria database"}, "ground_state": {"method": "r²SCAN", "program": "dft", "energy_above_hull_meV_per_atom": 57}, "notes_on_the_results": {"notes": ["By their coarse meshes of k-points, the list's energies can be several meV off.", "The lowest orders that were compared lie within 1 meV per magnetic atom of each other, so in this method the crystal would order only below about 10 K, if at all, unless other pairs of spins couple more strongly.", "The magnetic order is undecided, since the lowest states are too close to rank with confidence. One of them has opposed spins and no net moment, and the values are for another.", "No state is clearly lower than this one, of those found from seven collinear starts. The list's distances and energies, per Pu, are from rougher runs with fewer k-points, on the structure relaxed from parallel spins. With the full k-points, and relaxed only where that promised a gain, the best other state lies 0.2 meV per Pu lower. That is so slight that parallel spins are shown by convention. In the rougher runs, an opposed order at −0.1 meV per Pu has a gap in r²SCAN that is 0.07 eV wider than parallel spins'. The list leaves out further states, from −0.1 up."]}}